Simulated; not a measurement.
{"formula": "Si2BAs", "space_group": "I-42d", "property": "surface energy and band edges", "of": {"face": "(1 0 1)", "termination": "half a plane of Si, with As at 0.57 Å beneath it as cut"}, "method": {"name": "r²SCAN on a slab, with HSE06 for the band edges that are marked so", "program": "dft", "known_error": "In our tests on ten faces, ionisation energies were on average 0.4 eV off in HSE06 and 0.8 in r²SCAN, and up to 1.1 and 1.7 too low (MgO), and seven faces' affinities 0.3 and 0.4 eV off on average, and up to 0.9 and 1.2; the surface energy is untested."}, "notes": ["The band edges are the crystal's own, and leave out the face's states in the gap.", "The cut leaves half of one plane on each side, and a face that ends in a whole plane can have very different values.", "The cut breaks 10.5 Si–As (2.39 Å) and 3.5 Si–B (2.03 Å) bonds per nm², for the two new faces together.", "The slab is bare and stoichiometric. A learned potential (PET-OMat) chose its cut and starting positions, from which r²SCAN relaxed it, with its middle held. A reconstruction may have been missed."], "caution": "Some of these results are doubtful; see the notes after them.", "structure": {"cell": {"a": 5.085, "c": 10.043}, "sites": [["Si", "8d", 0.188, 0.25, 0.125], ["B", "4a", 0, 0, 0], ["As", "4b", 0, 0, 0.5]], "relaxed_in": "r²SCAN", "starting_structure": "a calculated one from the Alexandria database", "slab": {"atoms": 80, "thickness_A": 22.7, "surface_cell": {"a": 5.08, "b": 11.26, "gamma": 90.0}}}, "values": {"surface_energy_J_per_m2": 1.54, "ionisation_energy_eV": 4.93, "electron_affinity_eV": 4.67, "ionisation_energy_hse06_eV": 5.11, "electron_affinity_hse06_eV": 4.48, "gap_at_face_eV": 0.16, "empty_surface_states_below_conduction_bottom_eV": 0.11, "tensile_surface_stress_averaged_over_directions_N_per_m": 4.1, "outer_atoms_move_out_from_slab_middle_A": {"Si": -0.73}}, "ground_state": {"method": "r²SCAN", "program": "dft", "energy_above_hull_meV_per_atom": 20, "magnetic_order": "none"}, "notes_on_the_results": {"notes": ["Relaxing moves Si atoms by up to 1.2 Å, so the values are of a face that has rearranged, and may no longer end as it was cut.", "Another cut of this face gives 1.5 J/m², as the mean of its two sides.", "The remaining notes are on the crystal's structure and ground state.", "In r²SCAN, a gap as narrow as this crystal's is often half the real one, or less."]}, "run_times": {"this_property": ["The learned potential PET-OMat, first guess at the structure, which DFT may not use (8 atoms): 9 s on 4 vCPUs (Intel Xeon).", "The learned potential PET-OMat, screening and relaxations of candidate slabs, 3 runs (at most 128 atoms): from 60 s (1 face) to 5.8 min (13 faces) on 16 vCPUs (AMD EPYC), summing to 8.1 min.", "r²SCAN single point, 24 runs: from 11 s (48 atoms, 6 k-points, cell with vacuum) to 2.4 min (64 atoms, 66 k-points, cell with vacuum) on 16 vCPUs (AMD EPYC), summing to 18 min.", "r²SCAN single point, 11 runs: from 11 s (8 atoms, 252 k-points) to 87 s (8 atoms, 1,656 k-points) on 4 vCPUs (AMD EPYC), summing to 5.5 min.", "r²SCAN relaxation in a fixed cell, 14 runs (cell with vacuum): from 19 s (32 atoms, 16 k-points, 5 steps) to 2.7 min (64 atoms, 32 k-points, 6 steps) on 16 vCPUs (AMD EPYC), summing to 12 min.", "r²SCAN single point with band energies, 5 runs (cell with vacuum): from 40 s (48 atoms, 20 k-points, bands at 16 k-points) to 89 s (80 atoms, 15 k-points, bands at 17 k-points) on 16 vCPUs (AMD EPYC), summing to 5.7 min.", "r²SCAN single point with band energies (8 atoms, 147 k-points, bands at 1 k-point): 6 s on 4 vCPUs (AMD EPYC).", "HSE06 single point with band energies, 2 runs (8 atoms, 147 k-points, bands at 3 k-points): 18 to 21 s each on 16 vCPUs (AMD EPYC).", "HSE06 single point, 6 runs (cell with vacuum): from 39 s (24 atoms, 12 k-points) to 1.9 min (48 atoms, 8 k-points) on 16 vCPUs (AMD EPYC), summing to 7.6 min.", "Together these used 14 vCPU-hours.", "These runs were for 6 cuts of its faces together."]}}